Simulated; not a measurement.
{"series": "Rh(PF3)2* + AlH3Cl* → RhH(PF3)2* + AlH2Cl*, on the clean faces of conductors", "what_changes": "the face", "about": "These values are gathered from the members' own records, and the series may have further members that aren't given here. A pair of members is compared in the methods that have both. The methods disagree on it if two put it in opposite orders, each by more than any stated margin, and it's otherwise too close to tell if one is within that margin. Signs are counted likewise. A percentage is null where the mean size is within the margin. Agreement between methods doesn't show that they're right.", "quantities": [{"quantity": "the reaction's energy, in eV", "methods_and_checks": ["Plane-wave PAW DFT. rev-vdW-DF2 made the structures and vibrations, from starts that learned potentials proposed, and r²SCAN+rVV10, optB88-vdW and RPBE are single points on those structures. optB88-vdW is close kin to rev-vdW-DF2, so their agreement shows little, and RPBE has no dispersion, so it binds large fragments too weakly. A star marks what is adsorbed. Each fragment is alone in its cell on a clean face, where a film that grows is crowded and rough. Energies are electronic, with no zero-point energy unless they say so. Against 9 binding energies of H, O and small molecules on Ru, Rh and Ir, derived from measurements, the mean absolute error was 0.33 eV (29% of the mean size) in rev-vdW-DF2, 0.49 (43%) in r²SCAN+rVV10, 0.33 (29%) in optB88-vdW and 0.29 (25%) in RPBE. In rev-vdW-DF2, all of them were too strong. RPBE's error is mostly that of NH₃ and two alkanes, which it binds too weakly or not at all. In rev-vdW-DF2, 7 differences between them of over 0.2 eV (0.61 on average) were 25% off, and 100% had the right sign. So rev-vdW-DF2 missed our pass mark (0.2 eV and 25%, with differences under 50% off and 85% right in sign). Trends between faces are barely tested. No measured case had a halogen, a precursor or a large ligand, or was on Mo or a compound. In all 26 whole reactions that were checked against tabulated enthalpies (of metal halides, carbonyls and RuO₄), all four methods put the way from the gaseous precursor to the film too far uphill, by a mean 1.6 to 1.9 eV a molecule (47% to 57% of the mean size). Their spread doesn't show this error, and how it's shared among the steps is unknown."], "members": [{"member": "Rh(111)", "note": "AlH2Cl* is 0.78 eV higher in rev-vdW-DF2 in the lowest pose found with no bond past the usual limit. RhH(PF3)2* has a ligand that touches its Rh only by another atom than the usual P, which is 3.41 Å away.", "rev-vdW-DF2": -0.14, "r²SCAN+rVV10": -0.22, "optB88-vdW": -0.13, "RPBE": 0.02}, {"member": "RhAl(110)", "rev-vdW-DF2": -0.22, "r²SCAN+rVV10": -0.33, "optB88-vdW": -0.11, "RPBE": -0.36}]}]}